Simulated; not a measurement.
{"material": "monolayer GeS on TiN(100)", "family": "contacts to monolayer semiconductors", "design": {"channel": "GeS", "contact": "TiN", "face": null}, "system": "monolayer GeS on TiN(100)", "channel": "GeS", "contact": "TiN", "contact_structure": "rock salt", "contact_face": "(100)", "method": "One unstrained sheet on a slab of the contact, relaxed in r²SCAN+rVV10 by our DFT code, with 0.1 eV of Gaussian smearing, from a structure that the learned potential PET-MAD had chosen and relaxed. The free sheet's HSE06 band edges, with spin–orbit shifts from r²SCAN in VASP, are placed by the electrostatic potential at the sheet's innermost atoms. The values are the cells' weighted mean.", "check_against_measurements": {"summary": "Against published spectra of 18 monolayers on clean conductors (such as those of Bruix et al.), hole barriers were 0.20 eV off (root mean square, and 0.64 at worst), and the change from one channel to another 0.13 eV off, while three monolayer transistors' electron barriers (Xing et al. and Liu et al.) were 0.16 to 0.63 eV under the calculated ones. The change from one contact to another is much less sure: in those spectra it was 0.23 eV off, no better than predicting no change (0.20), and in devices, mostly of thicker flakes that were calculated as one sheet, it was 0.34 eV off against 0.42, a gain that rests on one laboratory's series, with only 5 of 14 large calculated changes measured at half their size or more. One more measured contact gave no result, as its relaxation didn't settle. A later comparison, with one spectrum each of MoSSe, WSSe, PtTe₂, phosphorene, arsenene and PbI₂ (such as that of Sakano et al.), was worse: their hole barriers were 0.38 eV off (0.73 for phosphorene), and a change of channel 0.41 eV, against 0.73 for predicting none. Beyond those, only the dichalcogenides of Mo and W, PtSe₂, InSe and GaSe were compared. The other properties, the metallic compounds and most of the other contacts weren't.", "properties": {"electron barrier": {"bar": "missed, with an error of 0.23 eV in a change of contact in spectra, against 0.20 for predicting no change, though it met the bar in devices and, over all the spectra, for a change of channel", "least_change_taken_as_resolved": "0.45 eV"}, "hole barrier": {"bar": "missed, with an error of 0.23 eV in a change of contact in spectra, against 0.20 for predicting no change, though it met the bar in devices and, over all the spectra, for a change of channel", "least_change_taken_as_resolved": "0.45 eV"}}, "failed": {"a barrier's change between two contacts, against spectra": "an error in a change of 0.23 eV, against a bar of 0.40 and 0.20 for predicting no change, though it beat that against devices"}}, "limits": "This is an ideal, clean and static contact to an undoped sheet, unlike a metal that is evaporated straight onto one. The free sheet's edges are moved rigidly, which leaves out the contact's screening of the gap and the mixing of their states. Barriers read from transistors can be far lower. Only pure Fe, Co and Ni have spin, and no charge density wave is looked for, though a contact's free top layer can relax into one. The sheet can shift one thin slab's work function by up to about 0.3 eV.", "caution": "Some of these results are doubtful; see the notes after them.", "definitions": "The electron barrier is the sheet's conduction edge less the Fermi level, and the hole barrier the Fermi level less its valence edge. The spacing is between the two facing planes of atoms. The work of separation parts the two without letting either relax.", "free_sheet": {"structure": "puckered", "lattice_A": [3.532, 4.607], "ionisation_energy_eV": 5.555, "electron_affinity_eV": 3.155}, "values": {"electron_barrier_eV": 0.323, "hole_barrier_eV": 2.076, "work_function_of_slab_underside_eV": 2.805, "vacuum_level_change_on_adding_sheet_eV": 0.78, "rigid_work_of_separation_J_per_m2": 0.702, "spacing_between_outer_planes_A": 2.867}, "cells": [{"contact_thickness": "5 planes", "contact_strains": [-0.0028, -0.0247], "area_A2": 130.19, "weight": 0.5, "values": {"electron_barrier_eV": 0.319, "hole_barrier_eV": 2.08, "work_function_of_slab_underside_eV": 2.785, "vacuum_level_change_on_adding_sheet_eV": 0.794, "rigid_work_of_separation_J_per_m2": 0.721, "spacing_between_outer_planes_A": 2.848}, "largest_force_eV_per_A": 0.036, "structure_from_learned_potential": {"cell_A": [[0.0, 9.213, 0.0], [-14.13, -4.607, 0.0], [0.0, 0.0, 28.299]], "symbols": ["Ge", "Ge", "S", "S", "Ge", "Ge", "S", "S", "Ge", "Ge", "S", "S", "Ge", "Ge", "S", "S", "Ge", "Ge", "S", "S", "Ge", "Ge", "S", "S", "Ge", "Ge", "S", "S", "Ge", "Ge", "S", "S", "Ti", "Ti", "Ti", "Ti", "Ti", "Ti", "Ti", "Ti", "Ti", "Ti", "Ti", "Ti", "Ti", "Ti", "Ti", "N", "N", "N", "N", "N", "N", "N", "N", "N", "N", "N", "N", "N", "N", "N", "Ti", "Ti", "Ti", "Ti", "Ti", "Ti", "Ti", "Ti", "Ti", "Ti", "Ti", "Ti", "Ti", "Ti", "Ti", "N", "N", "N", "N", "N", "N", "N", "N", "N", "N", "N", "N", "N", "N", "N", "Ti", "Ti", "Ti", "Ti", "Ti", "Ti", "Ti", "Ti", "Ti", "Ti", "Ti", "Ti", "Ti", "Ti", "Ti", "N", "N", "N", "N", "N", "N", "N", "N", "N", "N", "N", "N", "N", "N", "N", "Ti", "Ti", "Ti", "Ti", "Ti", "Ti", "Ti", "Ti", "Ti", "Ti", "Ti", "Ti", "Ti", "Ti", "Ti", "N", "N", "N", "N", "N", "N", "N", "N", "N", "N", "N", "N", "N", "N", "N", "Ti", "Ti", "Ti", "Ti", "Ti", "Ti", "Ti", "Ti", "Ti", "Ti", "Ti", "Ti", "Ti", "Ti", "Ti", "N", "N", "N", "N", "N", "N", "N", "N", "N", "N", "N", "N", "N", "N", "N"], "positions_A": [[-20.834, 2.254, 18.523], [-19.183, 4.475, 21.299], [-20.892, 2.839, 20.858], [-19.241, 5.152, 18.985], [-20.947, 6.838, 18.603], [-19.073, 9.126, 21.034], [-20.912, 7.569, 20.851], [-19.072, 9.824, 18.7], [-17.394, 2.411, 18.546], [-15.543, 4.462, 21.18], [-17.37, 2.913, 20.886], [-15.572, 5.088, 18.866], [-17.415, 6.563, 18.445], [-15.686, 9.16, 21.007], [-17.359, 7.486, 20.656], [-15.653, 9.943, 18.634], [-13.73, 2.135, 18.456], [-12.082, 4.558, 20.998], [-13.78, 2.864, 20.726], [-12.076, 5.394, 18.672], [-13.956, 6.901, 18.517], [-12.103, 9.131, 21.231], [-13.91, 7.565, 20.813], [-12.045, 9.661, 18.876], [-10.339, 2.105, 18.45], [-8.558, 4.582, 21.098], [-10.321, 2.969, 20.675], [-8.497, 5.271, 18.789], [-10.242, 7.047, 18.699], [-8.51, 9.095, 21.229], [-10.307, 7.496, 21.058], [-8.566, 9.774, 18.851], [-1.877, 5.518, 15.529], [-0.923, 2.768, 15.513], [-0.009, -0.001, 15.502], [-4.714, 4.613, 15.527], [-3.754, 1.856, 15.535], [-2.833, -0.928, 15.522], [-7.531, 3.679, 15.515], [-6.588, 0.922, 15.499], [-5.666, -1.838, 15.514], [-10.358, 2.76, 15.549], [-9.408, -0.003, 15.507], [-8.485, -2.771, 15.505], [-13.19, 1.855, 15.515], [-12.239, -0.914, 15.503], [-11.317, -3.693, 15.521], [-12.247, 3.686, 15.627], [-11.303, 0.918, 15.637], [-10.361, -1.844, 15.655], [-0.953, 7.376, 15.637], [-14.117, 0.004, 15.639], [-13.181, -2.768, 15.624], [-3.772, 6.444, 15.637], [-2.814, 3.696, 15.63], [-1.876, 0.924, 15.636], [-6.602, 5.526, 15.642], [-5.639, 2.766, 15.638], [-4.708, 0.0, 15.648], [-9.422, 4.604, 15.636], [-8.467, 1.84, 15.638], [-7.54, -0.914, 15.63], [-0.942, 7.371, 13.479], [0.0, 4.607, 13.479], [-13.188, -2.764, 13.479], [-3.768, 6.449, 13.479], [-2.826, 3.685, 13.479], [-1.884, 0.921, 13.479], [-6.594, 5.528, 13.479], [-5.652, 2.764, 13.479], [-4.71, 0.0, 13.479], [-9.42, 4.607, 13.479], [-8.478, 1.843, 13.479], [-7.536, -0.921, 13.479], [-12.246, 3.685, 13.479], [-11.304, 0.921, 13.479], [-10.362, -1.843, 13.479], [-11.304, -3.685, 13.481], [-10.362, 2.764, 13.481], [-9.42, 0.0, 13.481], [-14.13, -4.607, 13.481], [-13.188, 1.843, 13.481], [-12.246, -0.921, 13.481], [-2.826, -0.921, 13.481], [-1.884, 5.528, 13.481], [-0.942, 2.764, 13.481], [-5.652, -1.843, 13.481], [-4.71, 4.607, 13.481], [-3.768, 1.843, 13.481], [-8.478, -2.764, 13.481], [-7.536, 3.685, 13.481], [-6.594, 0.921, 13.481], [-14.13, -4.607, 11.346], [-13.188, 1.843, 11.346], [-12.246, -0.921, 11.346], [-2.826, -0.921, 11.346], [-1.884, 5.528, 11.346], [-0.942, 2.764, 11.346], [-5.652, -1.843, 11.346], [-4.71, 4.607, 11.346], [-3.768, 1.843, 11.346], [-8.478, -2.764, 11.346], [-7.536, 3.685, 11.346], [-6.594, 0.921, 11.346], [-11.304, -3.685, 11.346], [-10.362, 2.764, 11.346], [-9.42, 0.0, 11.346], [-10.362, -1.843, 11.343], [-9.42, 4.607, 11.343], [-8.478, 1.843, 11.343], [-13.188, -2.764, 11.343], [-12.246, 3.685, 11.343], [-11.304, 0.921, 11.343], [-1.884, 0.921, 11.343], [-0.942, 7.371, 11.343], [-14.13, 0.0, 11.343], [-4.71, 0.0, 11.343], [-3.768, 6.449, 11.343], [-2.826, 3.685, 11.343], [-7.536, -0.921, 11.343], [-6.594, 5.528, 11.343], [-5.652, 2.764, 11.343], [-13.188, -2.764, 9.217], [-12.246, 3.685, 9.217], [-11.304, 0.921, 9.217], [-1.884, 0.921, 9.217], [-0.942, 7.371, 9.217], [-14.13, 0.0, 9.217], [-4.71, 0.0, 9.217], [-3.768, 6.449, 9.217], [-2.826, 3.685, 9.217], [-7.536, -0.921, 9.217], [-6.594, 5.528, 9.217], [-5.652, 2.764, 9.217], [-10.362, -1.843, 9.217], [-9.42, 4.607, 9.217], [-8.478, 1.843, 9.217], [-9.42, 0.0, 9.213], [-8.478, -2.764, 9.213], [-7.536, 3.685, 9.213], [-12.246, -0.921, 9.213], [-11.304, -3.685, 9.213], [-10.362, 2.764, 9.213], [-0.942, 2.764, 9.213], [-14.13, -4.607, 9.213], [-13.188, 1.843, 9.213], [-3.768, 1.843, 9.213], [-2.826, -0.921, 9.213], [-1.884, 5.528, 9.213], [-6.594, 0.921, 9.213], [-5.652, -1.843, 9.213], [-4.71, 4.607, 9.213], [-12.246, -0.921, 7.202], [-11.304, -3.685, 7.202], [-10.362, 2.764, 7.202], [-0.942, 2.764, 7.202], [0.0, 0.0, 7.202], [-13.188, 1.843, 7.202], [-3.768, 1.843, 7.202], [-2.826, -0.921, 7.202], [-1.884, 5.528, 7.202], [-6.594, 0.921, 7.202], [-5.652, -1.843, 7.202], [-4.71, 4.607, 7.202], [-9.42, 0.0, 7.202], [-8.478, -2.764, 7.202], [-7.536, 3.685, 7.202], [-8.478, 1.843, 7.0], [-7.536, -0.921, 7.0], [-6.594, 5.528, 7.0], [-11.304, 0.921, 7.0], [-10.362, -1.843, 7.0], [-9.42, 4.607, 7.0], [-14.13, 0.0, 7.0], [-13.188, -2.764, 7.0], [-12.246, 3.685, 7.0], [-2.826, 3.685, 7.0], [-1.884, 0.921, 7.0], [-0.942, 7.371, 7.0], [-5.652, 2.764, 7.0], [-4.71, 0.0, 7.0], [-3.768, 6.449, 7.0]]}, "structure_after_dft": {"cell_A": [[0.0, 9.213, 0.0], [-14.13, -4.607, 0.0], [0.0, 0.0, 28.299]], "symbols": ["Ge", "Ge", "S", "S", "Ge", "Ge", "S", "S", "Ge", "Ge", "S", "S", "Ge", "Ge", "S", "S", "Ge", "Ge", "S", "S", "Ge", "Ge", "S", "S", "Ge", "Ge", "S", "S", "Ge", "Ge", "S", "S", "Ti", "Ti", "Ti", "Ti", "Ti", "Ti", "Ti", "Ti", "Ti", "Ti", "Ti", "Ti", "Ti", "Ti", "Ti", "N", "N", "N", "N", "N", "N", "N", "N", "N", "N", "N", "N", "N", "N", "N", "Ti", "Ti", "Ti", "Ti", "Ti", "Ti", "Ti", "Ti", "Ti", "Ti", "Ti", "Ti", "Ti", "Ti", "Ti", "N", "N", "N", "N", "N", "N", "N", "N", "N", "N", "N", "N", "N", "N", "N", "Ti", "Ti", "Ti", "Ti", "Ti", "Ti", "Ti", "Ti", "Ti", "Ti", "Ti", "Ti", "Ti", "Ti", "Ti", "N", "N", "N", "N", "N", "N", "N", "N", "N", "N", "N", "N", "N", "N", "N", "Ti", "Ti", "Ti", "Ti", "Ti", "Ti", "Ti", "Ti", "Ti", "Ti", "Ti", "Ti", "Ti", "Ti", "Ti", "N", "N", "N", "N", "N", "N", "N", "N", "N", "N", "N", "N", "N", "N", "N", "Ti", "Ti", "Ti", "Ti", "Ti", "Ti", "Ti", "Ti", "Ti", "Ti", "Ti", "Ti", "Ti", "Ti", "Ti", "N", "N", "N", "N", "N", "N", "N", "N", "N", "N", "N", "N", "N", "N", "N"], "positions_A": [[-20.811, 2.259, 18.427], [-19.15, 4.444, 21.227], [-20.898, 2.848, 20.809], [-19.243, 5.126, 18.91], [-20.944, 6.824, 18.528], [-19.074, 9.129, 20.914], [-20.902, 7.552, 20.8], [-19.065, 9.805, 18.561], [-17.4, 2.389, 18.439], [-15.575, 4.447, 21.082], [-17.375, 2.852, 20.828], [-15.589, 5.069, 18.769], [-17.441, 6.549, 18.38], [-15.646, 9.137, 20.906], [-17.343, 7.495, 20.608], [-15.655, 9.922, 18.516], [-13.746, 2.118, 18.376], [-12.075, 4.549, 20.865], [-13.784, 2.868, 20.656], [-12.057, 5.364, 18.534], [-13.954, 6.859, 18.415], [-12.085, 9.096, 21.109], [-13.884, 7.515, 20.735], [-12.053, 9.647, 18.758], [-10.339, 2.091, 18.352], [-8.541, 4.578, 20.993], [-10.302, 2.962, 20.586], [-8.482, 5.299, 18.673], [-10.24, 7.038, 18.56], [-8.525, 9.082, 21.098], [-10.301, 7.467, 20.961], [-8.57, 9.744, 18.714], [-1.871, 5.507, 15.556], [-0.916, 2.77, 15.536], [-0.021, -0.003, 15.512], [-4.724, 4.616, 15.556], [-3.75, 1.864, 15.555], [-2.839, -0.928, 15.542], [-7.534, 3.678, 15.531], [-6.583, 0.919, 15.516], [-5.677, -1.827, 15.538], [-10.352, 2.762, 15.566], [-9.398, -0.005, 15.532], [-8.488, -2.777, 15.523], [-13.191, 1.87, 15.536], [-12.238, -0.901, 15.522], [-11.328, -3.701, 15.544], [-12.253, 3.689, 15.621], [-11.303, 0.918, 15.635], [-10.366, -1.84, 15.653], [-0.956, 7.38, 15.636], [-14.118, 0.002, 15.641], [-13.181, -2.767, 15.631], [-3.778, 6.444, 15.638], [-2.818, 3.697, 15.629], [-1.879, 0.919, 15.633], [-6.607, 5.521, 15.644], [-5.642, 2.77, 15.636], [-4.713, -0.002, 15.646], [-9.428, 4.601, 15.635], [-8.468, 1.84, 15.634], [-7.542, -0.914, 15.629], [-0.942, 7.371, 13.499], [0.0, 4.607, 13.499], [-13.188, -2.764, 13.499], [-3.768, 6.449, 13.499], [-2.826, 3.685, 13.499], [-1.884, 0.921, 13.499], [-6.594, 5.528, 13.499], [-5.652, 2.764, 13.499], [-4.71, 0.0, 13.499], [-9.42, 4.607, 13.499], [-8.478, 1.843, 13.499], [-7.536, -0.921, 13.499], [-12.246, 3.685, 13.499], [-11.304, 0.921, 13.499], [-10.362, -1.843, 13.499], [-11.304, -3.685, 13.497], [-10.362, 2.764, 13.497], [-9.42, 0.0, 13.497], [-14.13, -4.607, 13.497], [-13.188, 1.843, 13.497], [-12.246, -0.921, 13.497], [-2.826, -0.921, 13.497], [-1.884, 5.528, 13.497], [-0.942, 2.764, 13.497], [-5.652, -1.843, 13.497], [-4.71, 4.607, 13.497], [-3.768, 1.843, 13.497], [-8.478, -2.764, 13.497], [-7.536, 3.685, 13.497], [-6.594, 0.921, 13.497], [-14.13, -4.607, 11.362], [-13.188, 1.843, 11.362], [-12.246, -0.921, 11.362], [-2.826, -0.921, 11.362], [-1.884, 5.528, 11.362], [-0.942, 2.764, 11.362], [-5.652, -1.843, 11.362], [-4.71, 4.607, 11.362], [-3.768, 1.843, 11.362], [-8.478, -2.764, 11.362], [-7.536, 3.685, 11.362], [-6.594, 0.921, 11.362], [-11.304, -3.685, 11.362], [-10.362, 2.764, 11.362], [-9.42, 0.0, 11.362], [-10.362, -1.843, 11.371], [-9.42, 4.607, 11.371], [-8.478, 1.843, 11.371], [-13.188, -2.764, 11.371], [-12.246, 3.685, 11.371], [-11.304, 0.921, 11.371], [-1.884, 0.921, 11.371], [-0.942, 7.371, 11.371], [-14.13, 0.0, 11.371], [-4.71, 0.0, 11.371], [-3.768, 6.449, 11.371], [-2.826, 3.685, 11.371], [-7.536, -0.921, 11.371], [-6.594, 5.528, 11.371], [-5.652, 2.764, 11.371], [-13.188, -2.764, 9.248], [-12.246, 3.685, 9.248], [-11.304, 0.921, 9.248], [-1.884, 0.921, 9.248], [-0.942, 7.371, 9.248], [-14.13, 0.0, 9.248], [-4.71, 0.0, 9.248], [-3.768, 6.449, 9.248], [-2.826, 3.685, 9.248], [-7.536, -0.921, 9.248], [-6.594, 5.528, 9.248], [-5.652, 2.764, 9.248], [-10.362, -1.843, 9.248], [-9.42, 4.607, 9.248], [-8.478, 1.843, 9.248], [-9.42, 0.0, 9.245], [-8.478, -2.764, 9.245], [-7.536, 3.685, 9.245], [-12.246, -0.921, 9.245], [-11.304, -3.685, 9.245], [-10.362, 2.764, 9.245], [-0.942, 2.764, 9.245], [-14.13, -4.607, 9.245], [-13.188, 1.843, 9.245], [-3.768, 1.843, 9.245], [-2.826, -0.921, 9.245], [-1.884, 5.528, 9.245], [-6.594, 0.921, 9.245], [-5.652, -1.843, 9.245], [-4.71, 4.607, 9.245], [-12.246, -0.921, 7.236], [-11.304, -3.685, 7.236], [-10.362, 2.764, 7.236], [-0.942, 2.764, 7.236], [0.0, 0.0, 7.236], [-13.188, 1.843, 7.236], [-3.768, 1.843, 7.236], [-2.826, -0.921, 7.236], [-1.884, 5.528, 7.236], [-6.594, 0.921, 7.236], [-5.652, -1.843, 7.236], [-4.71, 4.607, 7.236], [-9.42, 0.0, 7.236], [-8.478, -2.764, 7.236], [-7.536, 3.685, 7.236], [-8.478, 1.843, 7.06], [-7.536, -0.921, 7.06], [-6.594, 5.528, 7.06], [-11.304, 0.921, 7.06], [-10.362, -1.843, 7.06], [-9.42, 4.607, 7.06], [-14.13, 0.0, 7.06], [-13.188, -2.764, 7.06], [-12.246, 3.685, 7.06], [-2.826, 3.685, 7.06], [-1.884, 0.921, 7.06], [-0.942, 7.371, 7.06], [-5.652, 2.764, 7.06], [-4.71, 0.0, 7.06], [-3.768, 6.449, 7.06]]}}, {"contact_thickness": "6 planes", "contact_strains": [-0.0028, -0.0247], "area_A2": 130.19, "weight": 0.5, "values": {"electron_barrier_eV": 0.327, "hole_barrier_eV": 2.073, "work_function_of_slab_underside_eV": 2.826, "vacuum_level_change_on_adding_sheet_eV": 0.766, "rigid_work_of_separation_J_per_m2": 0.682, "spacing_between_outer_planes_A": 2.886}, "largest_force_eV_per_A": 0.019, "structure_from_learned_potential": {"cell_A": [[0.0, 9.213, 0.0], [-14.13, -4.607, 0.0], [0.0, 0.0, 30.444]], "symbols": ["Ge", "Ge", "S", "S", "Ge", "Ge", "S", "S", "Ge", "Ge", "S", "S", "Ge", "Ge", "S", "S", "Ge", "Ge", "S", "S", "Ge", "Ge", "S", "S", "Ge", "Ge", "S", "S", "Ge", "Ge", "S", "S", "Ti", "Ti", "Ti", "Ti", "Ti", "Ti", "Ti", "Ti", "Ti", "Ti", "Ti", "Ti", "Ti", "Ti", "Ti", "N", "N", "N", "N", "N", "N", "N", "N", "N", "N", "N", "N", "N", "N", "N", "Ti", "Ti", "Ti", "Ti", "Ti", "Ti", "Ti", "Ti", "Ti", "Ti", "Ti", "Ti", "Ti", "Ti", "Ti", "N", "N", "N", "N", "N", "N", "N", "N", "N", "N", "N", "N", "N", "N", "N", "Ti", "Ti", "Ti", "Ti", "Ti", "Ti", "Ti", "Ti", "Ti", "Ti", "Ti", "Ti", "Ti", "Ti", "Ti", "N", "N", "N", "N", "N", "N", "N", "N", "N", "N", "N", "N", "N", "N", "N", "Ti", "Ti", "Ti", "Ti", "Ti", "Ti", "Ti", "Ti", "Ti", "Ti", "Ti", "Ti", "Ti", "Ti", "Ti", "N", "N", "N", "N", "N", "N", "N", "N", "N", "N", "N", "N", "N", "N", "N", "Ti", "Ti", "Ti", "Ti", "Ti", "Ti", "Ti", "Ti", "Ti", "Ti", "Ti", "Ti", "Ti", "Ti", "Ti", "N", "N", "N", "N", "N", "N", "N", "N", "N", "N", "N", "N", "N", "N", "N", "Ti", "Ti", "Ti", "Ti", "Ti", "Ti", "Ti", "Ti", "Ti", "Ti", "Ti", "Ti", "Ti", "Ti", "Ti", "N", "N", "N", "N", "N", "N", "N", "N", "N", "N", "N", "N", "N", "N", "N"], "positions_A": [[-13.024, 6.126, 20.84], [-11.298, 8.168, 23.378], [-13.094, 6.568, 23.201], [-11.355, 8.853, 21.003], [-13.129, 10.395, 20.598], [-11.345, 12.876, 23.241], [-13.111, 11.264, 22.82], [-11.282, 13.558, 20.929], [-9.489, 5.935, 20.663], [-7.838, 8.156, 23.444], [-9.549, 6.522, 22.998], [-7.895, 8.835, 21.134], [-9.605, 10.52, 20.753], [-7.734, 12.809, 23.184], [-9.572, 11.252, 23.001], [-7.731, 13.503, 20.845], [-6.048, 6.085, 20.693], [-4.199, 8.148, 23.313], [-6.024, 6.594, 23.029], [-4.232, 8.78, 21.001], [-6.077, 10.261, 20.6], [-4.342, 12.837, 23.166], [-6.019, 11.166, 22.817], [-4.315, 13.608, 20.792], [-2.393, 5.798, 20.595], [-0.743, 8.245, 23.13], [-2.439, 6.55, 22.857], [-0.73, 9.084, 20.802], [-2.612, 10.594, 20.663], [-0.76, 12.809, 23.381], [-2.565, 11.241, 22.964], [-0.701, 13.339, 21.026], [-1.886, 5.539, 17.66], [-0.936, 2.77, 17.646], [-0.013, -0.01, 17.666], [-4.702, 4.595, 17.668], [-3.749, 1.845, 17.654], [-2.836, -0.924, 17.645], [-7.539, 3.69, 17.669], [-6.58, 0.932, 17.674], [-5.659, -1.851, 17.665], [-10.356, 2.757, 17.658], [-9.414, -0.0, 17.643], [-8.492, -2.76, 17.658], [-13.182, 1.837, 17.69], [-12.234, -0.926, 17.649], [-11.31, -3.694, 17.648], [-12.248, 3.681, 17.781], [-11.292, 0.917, 17.782], [-10.366, -1.838, 17.774], [-0.943, 7.37, 17.772], [-14.128, -0.004, 17.781], [-13.188, -2.767, 17.797], [-3.778, 6.453, 17.781], [-2.813, 3.687, 17.783], [-1.878, 0.916, 17.766], [-6.598, 5.522, 17.78], [-5.64, 2.774, 17.774], [-4.703, 0.001, 17.779], [-9.428, 4.602, 17.786], [-8.464, 1.843, 17.781], [-7.534, -0.923, 17.793], [-0.942, 7.371, 15.611], [0.0, 4.607, 15.611], [-13.188, -2.764, 15.611], [-3.768, 6.449, 15.611], [-2.826, 3.685, 15.611], [-1.884, 0.921, 15.611], [-6.594, 5.528, 15.611], [-5.652, 2.764, 15.611], [-4.71, 0.0, 15.611], [-9.42, 4.607, 15.611], [-8.478, 1.843, 15.611], [-7.536, -0.921, 15.611], [-12.246, 3.685, 15.611], [-11.304, 0.921, 15.611], [-10.362, -1.843, 15.611], [-11.304, -3.685, 15.636], [-10.362, 2.764, 15.636], [-9.42, 0.0, 15.636], [-14.13, -4.607, 15.636], [-13.188, 1.843, 15.636], [-12.246, -0.921, 15.636], [-2.826, -0.921, 15.636], [-1.884, 5.528, 15.636], [-0.942, 2.764, 15.636], [-5.652, -1.843, 15.636], [-4.71, 4.607, 15.636], [-3.768, 1.843, 15.636], [-8.478, -2.764, 15.636], [-7.536, 3.685, 15.636], [-6.594, 0.921, 15.636], [-14.13, -4.607, 13.529], [-13.188, 1.843, 13.529], [-12.246, -0.921, 13.529], [-2.826, -0.921, 13.529], [-1.884, 5.528, 13.529], [-0.942, 2.764, 13.529], [-5.652, -1.843, 13.529], [-4.71, 4.607, 13.529], [-3.768, 1.843, 13.529], [-8.478, -2.764, 13.529], [-7.536, 3.685, 13.529], [-6.594, 0.921, 13.529], [-11.304, -3.685, 13.529], [-10.362, 2.764, 13.529], [-9.42, 0.0, 13.529], [-10.362, -1.843, 13.457], [-9.42, 4.607, 13.457], [-8.478, 1.843, 13.457], [-13.188, -2.764, 13.457], [-12.246, 3.685, 13.457], [-11.304, 0.921, 13.457], [-1.884, 0.921, 13.457], [-0.942, 7.371, 13.457], [-14.13, 0.0, 13.457], [-4.71, 0.0, 13.457], [-3.768, 6.449, 13.457], [-2.826, 3.685, 13.457], [-7.536, -0.921, 13.457], [-6.594, 5.528, 13.457], [-5.652, 2.764, 13.457], [-13.188, -2.764, 11.309], [-12.246, 3.685, 11.309], [-11.304, 0.921, 11.309], [-1.884, 0.921, 11.309], [-0.942, 7.371, 11.309], [-14.13, 0.0, 11.309], [-4.71, 0.0, 11.309], [-3.768, 6.449, 11.309], [-2.826, 3.685, 11.309], [-7.536, -0.921, 11.309], [-6.594, 5.528, 11.309], [-5.652, 2.764, 11.309], [-10.362, -1.843, 11.309], [-9.42, 4.607, 11.309], [-8.478, 1.843, 11.309], [-9.42, 0.0, 11.372], [-8.478, -2.764, 11.372], [-7.536, 3.685, 11.372], [-12.246, -0.921, 11.372], [-11.304, -3.685, 11.372], [-10.362, 2.764, 11.372], [-0.942, 2.764, 11.372], [-14.13, -4.607, 11.372], [-13.188, 1.843, 11.372], [-3.768, 1.843, 11.372], [-2.826, -0.921, 11.372], [-1.884, 5.528, 11.372], [-6.594, 0.921, 11.372], [-5.652, -1.843, 11.372], [-4.71, 4.607, 11.372], [-12.246, -0.921, 9.227], [-11.304, -3.685, 9.227], [-10.362, 2.764, 9.227], [-0.942, 2.764, 9.227], [0.0, 0.0, 9.227], [-13.188, 1.843, 9.227], [-3.768, 1.843, 9.227], [-2.826, -0.921, 9.227], [-1.884, 5.528, 9.227], [-6.594, 0.921, 9.227], [-5.652, -1.843, 9.227], [-4.71, 4.607, 9.227], [-9.42, 0.0, 9.227], [-8.478, -2.764, 9.227], [-7.536, 3.685, 9.227], [-8.478, 1.843, 9.202], [-7.536, -0.921, 9.202], [-6.594, 5.528, 9.202], [-11.304, 0.921, 9.202], [-10.362, -1.843, 9.202], [-9.42, 4.607, 9.202], [-14.13, 0.0, 9.202], [-13.188, -2.764, 9.202], [-12.246, 3.685, 9.202], [-2.826, 3.685, 9.202], [-1.884, 0.921, 9.202], [-0.942, 7.371, 9.202], [-5.652, 2.764, 9.202], [-4.71, 0.0, 9.202], [-3.768, 6.449, 9.202], [-11.304, 0.921, 7.202], [-10.362, -1.843, 7.202], [-9.42, 4.607, 7.202], [-14.13, 0.0, 7.202], [-13.188, -2.764, 7.202], [-12.246, 3.685, 7.202], [-2.826, 3.685, 7.202], [-1.884, 0.921, 7.202], [-0.942, 7.371, 7.202], [-5.652, 2.764, 7.202], [-4.71, 0.0, 7.202], [-3.768, 6.449, 7.202], [-8.478, 1.843, 7.202], [-7.536, -0.921, 7.202], [-6.594, 5.528, 7.202], [-7.536, 3.685, 7.0], [-6.594, 0.921, 7.0], [-5.652, -1.843, 7.0], [-10.362, 2.764, 7.0], [-9.42, 0.0, 7.0], [-8.478, -2.764, 7.0], [-13.188, 1.843, 7.0], [-12.246, -0.921, 7.0], [-11.304, -3.685, 7.0], [-1.884, 5.528, 7.0], [-0.942, 2.764, 7.0], [-14.13, -4.607, 7.0], [-4.71, 4.607, 7.0], [-3.768, 1.843, 7.0], [-2.826, -0.921, 7.0]]}, "structure_after_dft": {"cell_A": [[0.0, 9.213, 0.0], [-14.13, -4.607, 0.0], [0.0, 0.0, 30.444]], "symbols": ["Ge", "Ge", "S", "S", "Ge", "Ge", "S", "S", "Ge", "Ge", "S", "S", "Ge", "Ge", "S", "S", "Ge", "Ge", "S", "S", "Ge", "Ge", "S", "S", "Ge", "Ge", "S", "S", "Ge", "Ge", "S", "S", "Ti", "Ti", "Ti", "Ti", "Ti", "Ti", "Ti", "Ti", "Ti", "Ti", "Ti", "Ti", "Ti", "Ti", "Ti", "N", "N", "N", "N", "N", "N", "N", "N", "N", "N", "N", "N", "N", "N", "N", "Ti", "Ti", "Ti", "Ti", "Ti", "Ti", "Ti", "Ti", "Ti", "Ti", "Ti", "Ti", "Ti", "Ti", "Ti", "N", "N", "N", "N", "N", "N", "N", "N", "N", "N", "N", "N", "N", "N", "N", "Ti", "Ti", "Ti", "Ti", "Ti", "Ti", "Ti", "Ti", "Ti", "Ti", "Ti", "Ti", "Ti", "Ti", "Ti", "N", "N", "N", "N", "N", "N", "N", "N", "N", "N", "N", "N", "N", "N", "N", "Ti", "Ti", "Ti", "Ti", "Ti", "Ti", "Ti", "Ti", "Ti", "Ti", "Ti", "Ti", "Ti", "Ti", "Ti", "N", "N", "N", "N", "N", "N", "N", "N", "N", "N", "N", "N", "N", "N", "N", "Ti", "Ti", "Ti", "Ti", "Ti", "Ti", "Ti", "Ti", "Ti", "Ti", "Ti", "Ti", "Ti", "Ti", "Ti", "N", "N", "N", "N", "N", "N", "N", "N", "N", "N", "N", "N", "N", "N", "N", "Ti", "Ti", "Ti", "Ti", "Ti", "Ti", "Ti", "Ti", "Ti", "Ti", "Ti", "Ti", "Ti", "Ti", "Ti", "N", "N", "N", "N", "N", "N", "N", "N", "N", "N", "N", "N", "N", "N", "N"], "positions_A": [[-13.03, 6.1, 20.709], [-11.314, 8.159, 23.248], [-13.091, 6.545, 23.107], [-11.357, 8.82, 20.863], [-13.129, 10.375, 20.512], [-11.328, 12.859, 23.146], [-13.092, 11.249, 22.748], [-11.275, 13.58, 20.819], [-9.474, 5.928, 20.564], [-7.804, 8.132, 23.368], [-9.555, 6.543, 22.945], [-7.881, 8.824, 21.046], [-9.596, 10.499, 20.671], [-7.748, 12.814, 23.086], [-9.564, 11.231, 22.952], [-7.732, 13.48, 20.718], [-6.06, 6.054, 20.588], [-4.238, 8.131, 23.229], [-6.033, 6.537, 22.974], [-4.249, 8.768, 20.912], [-6.086, 10.278, 20.549], [-4.295, 12.823, 23.089], [-6.005, 11.195, 22.804], [-4.316, 13.59, 20.679], [-2.416, 5.796, 20.527], [-0.732, 8.23, 23.022], [-2.447, 6.558, 22.806], [-0.714, 9.041, 20.686], [-2.602, 10.549, 20.57], [-0.747, 12.776, 23.268], [-2.542, 11.197, 22.9], [-0.715, 13.332, 20.913], [-1.887, 5.553, 17.642], [-0.936, 2.783, 17.631], [-0.022, -0.016, 17.649], [-4.698, 4.587, 17.656], [-3.748, 1.846, 17.64], [-2.844, -0.924, 17.623], [-7.546, 3.693, 17.658], [-6.579, 0.937, 17.654], [-5.662, -1.85, 17.648], [-10.359, 2.757, 17.637], [-9.41, 0.0, 17.625], [-8.503, -2.75, 17.647], [-13.177, 1.84, 17.668], [-12.225, -0.925, 17.638], [-11.314, -3.698, 17.629], [-12.254, 3.681, 17.756], [-11.296, 0.92, 17.758], [-10.369, -1.837, 17.75], [-0.947, 7.372, 17.743], [-14.128, -0.004, 17.758], [-13.192, -2.762, 17.773], [-3.781, 6.457, 17.759], [-2.814, 3.687, 17.761], [-1.879, 0.917, 17.755], [-6.601, 5.522, 17.759], [-5.645, 2.774, 17.747], [-4.707, -0.001, 17.756], [-9.43, 4.6, 17.766], [-8.467, 1.847, 17.757], [-7.538, -0.924, 17.765], [-0.942, 7.371, 15.598], [0.0, 4.607, 15.598], [-13.188, -2.764, 15.598], [-3.768, 6.449, 15.598], [-2.826, 3.685, 15.598], [-1.884, 0.921, 15.598], [-6.594, 5.528, 15.598], [-5.652, 2.764, 15.598], [-4.71, 0.0, 15.598], [-9.42, 4.607, 15.598], [-8.478, 1.843, 15.598], [-7.536, -0.921, 15.598], [-12.246, 3.685, 15.598], [-11.304, 0.921, 15.598], [-10.362, -1.843, 15.598], [-11.304, -3.685, 15.634], [-10.362, 2.764, 15.634], [-9.42, 0.0, 15.634], [-14.13, -4.607, 15.634], [-13.188, 1.843, 15.634], [-12.246, -0.921, 15.634], [-2.826, -0.921, 15.634], [-1.884, 5.528, 15.634], [-0.942, 2.764, 15.634], [-5.652, -1.843, 15.634], [-4.71, 4.607, 15.634], [-3.768, 1.843, 15.634], [-8.478, -2.764, 15.634], [-7.536, 3.685, 15.634], [-6.594, 0.921, 15.634], [-14.13, -4.607, 13.524], [-13.188, 1.843, 13.524], [-12.246, -0.921, 13.524], [-2.826, -0.921, 13.524], [-1.884, 5.528, 13.524], [-0.942, 2.764, 13.524], [-5.652, -1.843, 13.524], [-4.71, 4.607, 13.524], [-3.768, 1.843, 13.524], [-8.478, -2.764, 13.524], [-7.536, 3.685, 13.524], [-6.594, 0.921, 13.524], [-11.304, -3.685, 13.524], [-10.362, 2.764, 13.524], [-9.42, 0.0, 13.524], [-10.362, -1.843, 13.469], [-9.42, 4.607, 13.469], [-8.478, 1.843, 13.469], [-13.188, -2.764, 13.469], [-12.246, 3.685, 13.469], [-11.304, 0.921, 13.469], [-1.884, 0.921, 13.469], [-0.942, 7.371, 13.469], [-14.13, 0.0, 13.469], [-4.71, 0.0, 13.469], [-3.768, 6.449, 13.469], [-2.826, 3.685, 13.469], [-7.536, -0.921, 13.469], [-6.594, 5.528, 13.469], [-5.652, 2.764, 13.469], [-13.188, -2.764, 11.336], [-12.246, 3.685, 11.336], [-11.304, 0.921, 11.336], [-1.884, 0.921, 11.336], [-0.942, 7.371, 11.336], [-14.13, 0.0, 11.336], [-4.71, 0.0, 11.336], [-3.768, 6.449, 11.336], [-2.826, 3.685, 11.336], [-7.536, -0.921, 11.336], [-6.594, 5.528, 11.336], [-5.652, 2.764, 11.336], [-10.362, -1.843, 11.336], [-9.42, 4.607, 11.336], [-8.478, 1.843, 11.336], [-9.42, 0.0, 11.397], [-8.478, -2.764, 11.397], [-7.536, 3.685, 11.397], [-12.246, -0.921, 11.397], [-11.304, -3.685, 11.397], [-10.362, 2.764, 11.397], [-0.942, 2.764, 11.397], [-14.13, -4.607, 11.397], [-13.188, 1.843, 11.397], [-3.768, 1.843, 11.397], [-2.826, -0.921, 11.397], [-1.884, 5.528, 11.397], [-6.594, 0.921, 11.397], [-5.652, -1.843, 11.397], [-4.71, 4.607, 11.397], [-12.246, -0.921, 9.276], [-11.304, -3.685, 9.276], [-10.362, 2.764, 9.276], [-0.942, 2.764, 9.276], [0.0, 0.0, 9.276], [-13.188, 1.843, 9.276], [-3.768, 1.843, 9.276], [-2.826, -0.921, 9.276], [-1.884, 5.528, 9.276], [-6.594, 0.921, 9.276], [-5.652, -1.843, 9.276], [-4.71, 4.607, 9.276], [-9.42, 0.0, 9.276], [-8.478, -2.764, 9.276], [-7.536, 3.685, 9.276], [-8.478, 1.843, 9.232], [-7.536, -0.921, 9.232], [-6.594, 5.528, 9.232], [-11.304, 0.921, 9.232], [-10.362, -1.843, 9.232], [-9.42, 4.607, 9.232], [-14.13, 0.0, 9.232], [-13.188, -2.764, 9.232], [-12.246, 3.685, 9.232], [-2.826, 3.685, 9.232], [-1.884, 0.921, 9.232], [-0.942, 7.371, 9.232], [-5.652, 2.764, 9.232], [-4.71, 0.0, 9.232], [-3.768, 6.449, 9.232], [-11.304, 0.921, 7.249], [-10.362, -1.843, 7.249], [-9.42, 4.607, 7.249], [-14.13, 0.0, 7.249], [-13.188, -2.764, 7.249], [-12.246, 3.685, 7.249], [-2.826, 3.685, 7.249], [-1.884, 0.921, 7.249], [-0.942, 7.371, 7.249], [-5.652, 2.764, 7.249], [-4.71, 0.0, 7.249], [-3.768, 6.449, 7.249], [-8.478, 1.843, 7.249], [-7.536, -0.921, 7.249], [-6.594, 5.528, 7.249], [-7.536, 3.685, 7.065], [-6.594, 0.921, 7.065], [-5.652, -1.843, 7.065], [-10.362, 2.764, 7.065], [-9.42, 0.0, 7.065], [-8.478, -2.764, 7.065], [-13.188, 1.843, 7.065], [-12.246, -0.921, 7.065], [-11.304, -3.685, 7.065], [-1.884, 5.528, 7.065], [-0.942, 2.764, 7.065], [-14.13, -4.607, 7.065], [-4.71, 4.607, 7.065], [-3.768, 1.843, 7.065], [-2.826, -0.921, 7.065]]}}], "notes_on_the_results": {"notes": ["some of the sheet's atoms lie about a bond's length from the contact's, so mixed states may lie in its gap"]}, "run_times": ["starting structure from the learned potential PET-MAD, 2 runs (182 to 212 atoms): 98 to 106 s each on 16 vCPUs (AMD EPYC).", "r²SCAN+rVV10 relaxation in our DFT code, 2 runs (182 to 212 atoms): 611 to 1,071 s each on 60 vCPUs (AMD EPYC, Intel Xeon).", "r²SCAN+rVV10 single point in our DFT code, 2 runs (182 to 212 atoms): 273 to 441 s each on 60 vCPUs (AMD EPYC).", "r²SCAN+rVV10 single points on the whole and its two parts in our DFT code, 2 runs (182 to 212 atoms): 398 to 494 s each on 60 vCPUs (AMD EPYC, Intel Xeon)."]}